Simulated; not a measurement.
{"formula": "C14H22O4", "space_group": "P2_1", "property": "effective masses", "method": {"name": "r²SCAN+rVV10 without spin–orbit coupling or phonons, as the bare bands' conductivity masses, averaged over each edge's carriers at 300 K", "program": "The DFT code and BoltzTraP2 26.3.1"}, "notes": ["A carrier's mass is the harmonic mean over directions.", "The distance to the next band is the least at one k-point, among the states within 0.1 eV of the edge.", "Values are capped at 50 mₑ. A heavier mass is only rough, and the interpolation's noise can make it far too light.", "Coordinates of k are in the reciprocal axes of the conventional cell.", "The remaining notes are on the crystal's structure and ground state.", "In a crystal of molecules, the gap in r²SCAN+rVV10 was typically 35 to 45% narrower than by G₀W₀ in our tests."], "caution": "Some of these results are doubtful; see the notes after them.", "values": {"electron_mass_mₑ": 2.1, "electron_masses_by_direction_mₑ": {"along a": 0.88, "along b": 3.9, "normal to the ab plane": 39}, "electron_density_of_states_mass_mₑ": 3.1, "effective_density_of_conduction_states_at_300_K_per_cm3": 1.4e+20, "conduction_bottom_at": "zone-boundary point k = (0, 0, 0.5)", "distance_to_the_next_conduction_band_eV": 0.03, "hole_mass_mₑ": 17, "hole_masses_by_direction_mₑ": {"along a": 8.7, "along b": 16, "normal to the ab plane": "over 50"}, "hole_density_of_states_mass_mₑ": 15, "effective_density_of_valence_states_at_300_K_per_cm3": 1.5e+21, "valence_top_at": "near k = (0.4, 0, −0.6)", "distance_to_the_next_valence_band_eV": 0.0}, "structure": {"cell": {"a": 6.487, "b": 9.324, "c": 10.296, "beta": 104.95}, "sites": [["C", "2a", 0.0693, 0, 0.0113], ["C", "2a", 0.1115, 0.0421, 0.1591], ["C", "2a", 0.0851, 0.4854, 0.7982], ["C", "2a", 0.1709, 0.7305, 0.7038], ["C", "2a", 0.1958, 0.0684, 0.7041], ["C", "2a", 0.2056, 0.3977, 0.9212], ["C", "2a", 0.253, 0.5941, 0.78], ["C", "2a", 0.2605, 0.9637, 0.6085], ["C", "2a", 0.3372, 0.2124, 0.5672], ["C", "2a", 0.3278, 0.6857, 0.2864], ["C", "2a", 0.3488, 0.8235, 0.6759], ["C", "2a", 0.3533, 0.5565, 0.3796], ["C", "2a", 0.3803, 0.6181, 0.9245], ["C", "2a", 0.4083, 0.057, 0.5473], ["H", "2a", -0.0121, 0.0865, 0.9456], ["H", "2a", 0.0374, 0.4165, 0.7102], ["H", "2a", 0.0445, 0.0437, 0.726], ["H", "2a", 0.0602, 0.7027, 0.6074], ["H", "2a", 0.1342, 0.1577, 0.1721], ["H", "2a", 0.0804, 0.7925, 0.7608], ["H", "2a", 0.118, 0.9395, 0.5272], ["H", "2a", 0.2123, 0.9685, -0.0186], ["H", "2a", 0.1716, 0.7367, 0.2673], ["H", "2a", 0.2554, -0.0114, 0.2174], ["H", "2a", 0.2623, 0.2924, 0.9], ["H", "2a", 0.258, 0.5714, 0.4521], ["H", "2a", 0.2722, 0.2753, 0.4766], ["H", "2a", 0.3197, 0.0741, 0.7995], ["H", "2a", 0.3005, 0.6975, 0.9741], ["H", "2a", 0.3019, 0.4572, 0.3246], ["H", "2a", 0.3598, 0.6577, 0.1902], ["H", "2a", 0.3563, 0.5374, 0.7276], ["H", "2a", 0.3856, 0.0309, 0.4415], ["H", "2a", 0.4288, 0.7639, 0.6113], ["H", "2a", 0.4689, 0.8465, 0.77], ["H", "2a", 0.456, 0.1533, 0.0659], ["O", "2a", 0.0668, 0.376, 1.0038], ["O", "2a", 0.1734, 0.203, 0.6353], ["O", "2a", 0.3883, 0.4806, 0.9879], ["O", "2a", 0.4823, 0.7874, 0.3575]], "relaxed_in": "r²SCAN+rVV10", "starting_structure": "a measured one from the Crystallography Open Database"}, "ground_state": {"method": "r²SCAN+rVV10", "program": "dft", "energy_above_hull_meV_per_atom": 163, "magnetic_order": "none"}, "notes_on_the_results": {"notes": ["Holes, whose edge lies at a point near k = (0.4, 0, −0.6): 8.70 mₑ along a, 15.6 along b and 680 normal to the ab plane, with a harmonic mean of 16.6. Their density-of-states mass, with all bands and valleys, is 15.1 mₑ. At the edge's own wavevector, the next band lies 0.03 eV lower. Among the states within 0.1 eV of the edge, that vertical distance falls to zero.", "HSE06 puts the valence top at zone-boundary point k = (0.5, 0, −0.5), so the holes' masses may differ from these.", "The remaining notes are on the crystal's structure and ground state.", "Its volume ends 7% smaller than in the measured structure from which it began. The calculation leaves out thermal and zero-point expansion."], "on_the_method": {"known_error": "We have no test on crystals of molecules or on bands as narrow as its holes', whose masses depend strongly on the functional, and whose real carriers often hop as small polarons."}}, "run_times": {"this_property": ["r²SCAN+rVV10 single point with band energies, 6 runs (80 atoms, 20 k-points): from 14 s (bands at 1 k-point) to 2.2 min (bands at 320 k-points) on 16 vCPUs, summing to 8.2 min.", "BoltzTraP2, band interpolation and Boltzmann transport (80 atoms, 6 bands, 462 irreducible k-points): 4 s on 4 vCPUs (Intel Xeon).", "Together these used 2.2 vCPU-hours."]}}